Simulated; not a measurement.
{"formula": "MnPtTe4", "space_group": "C2/m", "property": "magnetic moments under pressure", "method": {"name": "r²SCAN+rVV10, from cells of slightly less and more volume with the shape and atoms relaxed, at 0 K", "program": "dft", "known_error": "In our tests of r²SCAN on three strongly magnetic metals, the net moment's fall with pressure was within 12% of the measured one in two of them, but three times too small in YFe₂, and in 29 crystals whose d ln m/d ln V was 1 or more, another meta-GGA found no magnetic order in half, and typically differed by a factor of two in the rest."}, "notes": ["Its molecules, chains or layers are only weakly bound to one another, so the modulus, and any slope per GPa, is rough.", "The values leave out spin–orbit coupling.", "The remaining notes are on the crystal's structure and ground state.", "r²SCAN+rVV10 can give a metal moments that are too large, or that the real one lacks, and can choose the wrong order."], "structure": {"cell": {"a": 12.946, "b": 3.988, "c": 6.974, "beta": 120.98}, "sites": [["Mn", "2a", 0, 0, 0], ["Pt", "2d", 0, 0.5, 0.5], ["Te", "4i", 0.1261, 0, 0.7844], ["Te", "4i", 0.369, 0, 0.7044]], "relaxed_in": "r²SCAN+rVV10", "starting_structure": "a calculated one from the Alexandria database"}, "values": {"log_moment_slope_with_log_volume": 0.52, "hydrostatic_bulk_modulus_GPa": 41.3}, "ground_state": {"method": "r²SCAN+rVV10", "program": "dft", "energy_above_hull_meV_per_atom": 25, "magnetic_order": "antiferromagnetic"}, "notes_on_the_results": {"notes": ["With 2% less and more volume (steps of 0.02 in ln V), and the shape and atoms relaxed, in the same magnetic order, the pressure changes by +0.92 and −0.73 GPa, which is a bulk modulus of 41.3 GPa. Each 1% of volume changes a by 0.47%, b by 0.11% and c by 0.16%, and the angles too.", "The integral of the spin density's size, which is 0.80 μB per atom, changes by −1.06% when squeezed and by +1.02% when stretched, so d ln m/d ln V is 0.52."]}, "run_times": {"this_property": ["r²SCAN+rVV10 relaxation in a fixed cell, 9 runs (12 atoms, 320 k-points, spin-polarised): from 35 s (1 step) to 90 s (4 steps) on 16 vCPUs (AMD EPYC), summing to 9.2 min."]}}